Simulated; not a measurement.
{"formula": "Na2CuAuTe2", "space_group": "P-6m2", "property": "band gap", "method": {"name": "HSE06, without phonons or spin–orbit coupling, but for the values that name the coupling", "program": "dft", "known_error": "In our tests on 80 compounds of Cu or Ag, HSE06 missed the measured gap by 0.35 eV on average, and was usually too narrow."}, "notes": ["The change that spin–orbit coupling makes to the gap is from HSE06 made self-consistent with it.", "The remaining notes are on the crystal's structure and ground state.", "The ground state's two gaps alone don't show whether spin–orbit coupling has inverted the bands.", "r²SCAN+rVV10 puts Cu's and Ag's filled d levels too high, so such a compound's gap is typically 0.6 to 1.1 eV too narrow, and can close."], "caution": "Some of these results are doubtful; see the notes after them.", "values": {"band_gap_eV": 0.16, "gap_type": "direct", "valence_top_at": "Γ", "conduction_bottom_at": "Γ", "least_direct_gap_eV": 0.16, "band_gap_with_spin_orbit_eV": 0.0}, "structure": {"cell": {"a": 4.543, "c": 8.291}, "sites": [["Na", "2g", 0, 0, 0.2481], ["Cu", "1c", "1/3", "2/3", 0], ["Au", "1f", "2/3", "1/3", 0.5], ["Te", "1d", "1/3", "2/3", 0.5], ["Te", "1e", "2/3", "1/3", 0]], "relaxed_in": "r²SCAN+rVV10", "starting_structure": "a calculated one from the Open Quantum Materials Database"}, "ground_state": {"method": "r²SCAN+rVV10", "program": "dft", "energy_above_hull_meV_per_atom": 51, "band_gap_eV": 0.0, "band_gap_with_spin_orbit_eV": 0.1, "magnetic_order": "none"}, "notes_on_the_results": {"notes": ["With the coupling, any gap is under 0.05 eV."]}, "run_times": {"this_property": ["HSE06 single point with band energies, 3 runs (6 atoms, 144 k-points): from 24 s (bands at 1 k-point) to 51 s (bands at 3 k-points) on 16 vCPUs (Intel Xeon), summing to 1.8 min.", "HSE06 single point (6 atoms, 144 k-points): 18 s on 16 vCPUs (Intel Xeon).", "HSE06+SOC single point with band energies (6 atoms, 144 k-points, bands at 1 k-point): 4.0 min on 16 vCPUs (Intel Xeon).", "Together these used 96 vCPU-minutes."]}}